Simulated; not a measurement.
{"formula": "Fe4AuAl5", "space_group": "P4/mmm", "property": "plasma frequency and Fermi velocity", "method": {"name": "r²SCAN", "program": "The DFT code and BoltzTraP2 26.3.1", "known_error": "In our tests on 28 metals, its plasma frequencies missed the measured ones by 13% in the median and were mostly too high, most of all in the magnets Fe and FeSn, at 1.7 and 2.6 times the measured."}, "notes": ["BoltzTraP2 interpolated the bands from 225 irreducible k-points. The sums over the Fermi surface are at 300 K, without spin–orbit coupling. The plasma frequency is Drude's, unscreened. All electrons are taken to have one mean free path λ, which isn't calculated. Correlations that make electrons heavier are left out.", "These are the figures of the magnetic order that is given, and can change much with that order.", "The remaining notes are on the crystal's structure and ground state.", "r²SCAN puts the magnetic metals Cr, Fe and Co too low in energy beside many of their compounds, so one that has been made can seem unstable, most of all where that element is among its competing phases.", "r²SCAN can give a metal moments that are too large, or that the real one lacks, and can choose the wrong order."], "structure": {"cell": {"a": 3, "c": 14.44}, "sites": [["Fe", "2g", 0, 0, 0.2119], ["Fe", "2g", 0, 0, 0.4095], ["Au", "1a", 0, 0, 0], ["Al", "1d", 0.5, 0.5, 0.5], ["Al", "2h", 0.5, 0.5, 0.1211], ["Al", "2h", 0.5, 0.5, 0.3075]], "relaxed_in": "r²SCAN", "starting_structure": "a calculated one from the Alexandria database"}, "values": {"plasma_frequency_eV": 3.51, "rms_fermi_velocity_1e5_m_per_s": 3.85, "resistivity_times_mean_free_path_1e-16_ohm_m2": 16.6, "lowest_plasma_frequency_eV": 2.2, "highest_plasma_frequency_eV": 4.0, "resistivity_times_mean_free_path_along_best_axis_1e-16_ohm_m2": 12.7, "resistivity_times_mean_free_path_along_worst_axis_1e-16_ohm_m2": 42.1}, "ground_state": {"method": "r²SCAN", "program": "dft", "energy_above_hull_meV_per_atom": 87, "magnetic_order": "antiferromagnetic"}, "notes_on_the_results": {"notes": ["The plasma frequency is 4.00 eV in the ab plane and 2.20 along c, with a root mean square of 3.51. On their own k-mesh, these sums have 0.41 states per eV and atom at the Fermi level.", "The resistivity times λ is 12.7 × 10⁻¹⁶ Ω m² in the ab plane and 42.1 along c, with a harmonic mean of 16.6."]}, "run_times": {"this_property": ["r²SCAN single point with band energies, 5 runs (20 atoms, 392 k-points, spin-polarised): from 21 s (bands at 44 k-points) to 72 s (bands at 320 k-points) on 16 vCPUs (AMD EPYC), summing to 4.1 min.", "BoltzTraP2, band interpolation and Boltzmann transport, 3 runs (20 atoms, 20 bands): from 3 s (44 irreducible k-points) to 4 s (225 irreducible k-points) on 4 vCPUs (AMD EPYC), summing to 10 s.", "Together these used 66 vCPU-minutes."]}}